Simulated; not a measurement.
{"formula": "SiH2Cl6", "space_group": "C2/c", "property": "band gap", "method": {"name": "HSE06, without phonons or spin–orbit coupling, but for the values that name the coupling", "program": "dft", "known_error": "In our tests on crystals of molecules or rare-gas atoms, HSE06's gap was 2 to 4.6 eV narrower than our G₀W₀'s and 3.8 narrower than one measured band gap, though 0.3 above one edge of absorption."}, "notes": ["HSE06's band edges were sought on its k-mesh, at points where the ground state's bands lie at or near their edges, and where its own levels pointed to a narrower gap. So a place that symmetry doesn't fix is usually taken from those bands, and is only rough.", "Coordinates of k are in the reciprocal axes of the conventional cell."], "values": {"band_gap_eV": 7.02, "gap_type": "indirect", "valence_top_at": "near k = (0.33, 0, −0.46)", "conduction_bottom_at": "Γ", "least_direct_gap_eV": 7.06, "least_direct_gap_at": "Γ", "band_gap_with_spin_orbit_eV": 7.01}, "structure": {"cell": {"a": 11.944, "b": 15.023, "c": 5.279, "beta": 116.77}, "sites": [["Si", "4e", 0, 0.1761, 0.25], ["H", "8f", 0.143, 0.4799, 0.289], ["Cl", "8f", 0.1088, 0.0978, 0.1394], ["Cl", "8f", 0.1106, 0.2533, 0.5825], ["Cl", "8f", 0.1416, 0.4239, 0.0979]], "relaxed_in": "r²SCAN+rVV10", "starting_structure": "a calculated one from the Alexandria database"}, "ground_state": {"method": "r²SCAN+rVV10", "program": "dft", "energy_above_hull_meV_per_atom": 8, "band_gap_eV": 6.12, "magnetic_order": "none"}, "notes_on_the_results": {"notes": ["The gap with spin–orbit coupling is HSE06's, less the 0.01 eV that the coupling takes from the gap in r²SCAN on this structure."]}, "run_times": {"this_property": ["HSE06 single point with band energies (18 atoms, 18 k-points, bands at 6 k-points): 20 s on 16 vCPUs (Intel Xeon).", "r²SCAN single point (18 atoms, 36 k-points): 20 s on 4 vCPUs (Intel Xeon).", "r²SCAN single point (18 atoms, 96 k-points): 11 s on 16 vCPUs (Intel Xeon).", "r²SCAN single point with band energies, 2 runs (18 atoms, 36 k-points): 13 s (bands at 27 k-points) and 16 s (bands at 81 k-points) on 16 vCPUs (Intel Xeon).", "r²SCAN single point with band energies (18 atoms, 36 k-points, bands at 11 k-points): 24 s on 4 vCPUs (Intel Xeon).", "r²SCAN+SOC single point with band energies (18 atoms, 36 k-points, with a search for the band edges over many further k-points): 24 s on 16 vCPUs (Intel Xeon).", "Together these used 25 vCPU-minutes.", "Of these, the runs added for a study of the band edges with spin–orbit coupling (methods run: r²SCAN, r²SCAN+SOC) used 20 vCPU-minutes.", "A calculation may also rest on runs that weren't added for it."]}}